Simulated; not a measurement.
{"formula": "Ga3Te3I", "space_group": "Pnma", "property": "relaxed structure and formation energy", "method": {"name": "r²SCAN+rVV10", "program": "dft", "known_error": "On crystals of molecules or chains in our tests, it missed measured formation enthalpies by 0.07 eV per atom and volumes by 3% on average. Its competing phases and elements may have used any of our builds. Put on one zero, their energies agreed within 0.13 meV per atom in nine of ten, but about one magnetic run in fifty ended in another state."}, "notes": ["A learned potential took the relaxation's first steps, and DFT finished it. No distortion of lower symmetry was looked for, except any that an order of spins or orbitals brings, so the crystal may be unstable against one.", "The values with spin–orbit coupling rest on a further run, with no atom moved. All the others leave it out.", "The hull is built from a list of measured and predicted phases of these elements, in the same method. Most of those were relaxed by a learned potential and then loosely by DFT, which in a few left the potential's cell as it was.", "A label such as Ga1 counts that element's sites, in the structure's order.", "The formation energy is relative to α-Ga, trigonal Te and solid I₂.", "Our list of phases has no other structure of this formula, so none was compared.", "The gap in r²SCAN+rVV10 is typically 20 to 30% too narrow, by our tests."], "structure": {"cell": {"a": 11.205, "b": 4.1, "c": 19.59}, "sites": [["Ga", "4c", 0.0584, 0.25, 0.0996], ["Ga", "4c", 0.1605, 0.25, 0.6325], ["Ga", "4c", 0.1729, 0.25, 0.9939], ["Te", "4c", 0.0838, 0.25, 0.8686], ["Te", "4c", 0.1722, 0.25, 0.4983], ["Te", "4c", 0.2325, 0.25, 0.1926], ["I", "4c", 0.4433, 0.25, 0.8295]], "relaxed_in": "r²SCAN+rVV10", "before_relaxation": {"source": "a measured one from the Crystallography Open Database", "space_group": "Pnma", "cell": {"a": 11.168, "b": 4.102, "c": 19.529}, "sites": [["Ga", "4c", 0.0578, 0.25, 0.1002], ["Ga", "4c", 0.1588, 0.25, 0.6329], ["Ga", "4c", 0.1733, 0.25, 0.9934], ["Te", "4c", 0.085, 0.25, 0.8674], ["Te", "4c", 0.1711, 0.25, 0.4984], ["Te", "4c", 0.2335, 0.25, 0.193], ["I", "4c", 0.4416, 0.25, 0.8293]]}}, "values": {"formation_energy_eV_per_atom": -0.466, "energy_above_hull_meV_per_atom": 0, "cohesive_energy_eV_per_atom": 3.05, "band_gap_eV": 1.56, "gap_is_direct": false, "least_direct_gap_eV": 1.67, "density_g_per_cm3": 5.31, "volume_Å3_per_atom": 32.14, "magnetic_order": "none", "formation_energy_with_spin_orbit_eV_per_atom": -0.457, "band_gap_with_spin_orbit_eV": 1.47, "least_direct_gap_with_spin_orbit_eV": 1.47, "dimensions_of_bonding": 1, "is_polar": false, "nearest_neighbours_Å": {"Ga–Ga": 2.44, "Ga–I": 2.54, "Ga–Te": 2.63}, "neighbours": {"Ga1 and Ga3": "1 Ga at 2.44 Å and 3 Te at 2.65 to 2.69 Å [GaTe₃, with angles of 99, 100 and 106°]", "Ga2": "1 I at 2.54 Å and 3 Te (1 at 2.63 and 2 at 2.65 Å) [GaITe₃ tetrahedron, angles 101 to 115°]", "Te1, Te2 and Te3": "3 Ga at 2.63 to 2.69 Å", "I": "1 Ga at 2.54 Å"}, "lowest_mixture_of_other_formulas": [{"formula": "GaTe", "space_group": "C2/m", "share_of_atoms": 0.571, "formation_energy_eV_per_atom": -0.416, "structure_is_from": "the Materials Project"}, {"formula": "GaTeI", "space_group": "P2_1/c", "share_of_atoms": 0.429, "formation_energy_eV_per_atom": -0.49, "structure_is_by_analogy": true}], "energy_above_that_mixture_meV_per_atom": -18}, "measured": ["Measured at an unlisted temperature: a = 11.168 Å, b = 4.102 Å and c = 19.529 Å (Zeitschrift für Naturforschung B 45, 667, 1990; COD 7223681). The relaxed volume is 0.6% larger. In the measured cell, the relaxed fractional coordinates put every atom within 0.03 Å of its measured place.", "Measured: volume 31.95 Å³/atom (diffraction)."], "notes_on_the_results": {"notes": ["Through their 3 Te, Ga1 and Ga3 each share corners with 6 Ga (Ga–Te–Ga 90 to 100°). Through its 3 Te and 1 I, Ga2 shares corners with 6 Ga (Ga–Te–Ga 92 to 101°).", "The strongest bonds, judged by their lengths, form chains, and the shortest contact between those is Te–I at 3.91 Å.", "No moments survive from a start with parallel spins.", "The band gap is indirect, from a point near k = (0.36, 0.05, 0.17) to Γ. At their nearest, the two edges' k-points lie 0.22 Å⁻¹ apart. The least direct gap lies at Γ. Here k is in the reciprocal axes of the conventional cell."]}, "run_times": {"relaxation_and_ground_state": ["r²SCAN+rVV10 single point (28 atoms, 10 k-points, spin-polarised): 17 s on 16 vCPUs (AMD EPYC).", "r²SCAN+rVV10 single point (28 atoms, 8 k-points): 19 s on 4 vCPUs (AMD EPYC).", "r²SCAN+rVV10 relaxation, 2 runs (28 atoms): 25 s (40 k-points, 2 steps) and 27 s (10 k-points, 8 steps) on 16 vCPUs (AMD EPYC).", "r²SCAN+rVV10 single point with band energies, 3 runs (28 atoms, 10 k-points): from 16 s (bands at 12 k-points) to 24 s (bands at 33 k-points) on 16 vCPUs (AMD EPYC), summing to 56 s.", "r²SCAN+rVV10+SOC single point with band energies (28 atoms, 8 k-points, bands at 13 k-points): 53 s on 16 vCPUs (AMD EPYC).", "Together these used 49 vCPU-minutes."]}}